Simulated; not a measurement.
{"formula": "Na2PaUSe4", "space_group": "P2/m", "property": "band gap", "method": {"name": "HSE06, without phonons or spin–orbit coupling", "program": "dft", "known_error": "In our tests HSE06 left no gap in two magnets that are measured to have one of about 1 eV or more."}, "notes": ["The calculation keeps the crystal's symmetry, so it could miss a gap that needs orbitals or charges to order, or atoms to pair.", "The remaining notes are on the crystal's structure and ground state.", "Few compounds of Pa have been made, so a missing competing phase is likelier than usual.", "A partly filled 5f shell has several states in r²SCAN, and a calculation can end in one that is up to 0.1 eV per atom above the lowest, with another gap and another ranking of the magnetic orders.", "The ground state's moments on protactinium and uranium are the spins alone, without the orbital moments that spin–orbit coupling brings. The real moments on protactinium and uranium, and their order, may be quite different, or they may vanish.", "r²SCAN puts the filled 5f levels of protactinium and uranium too high and the empty ones too low, which can close a gap.", "r²SCAN+rVV10 can give a metal moments that are too large, or that the real one lacks, and can choose the wrong order."], "caution": "Some of these results are doubtful; see the notes after them.", "structure": {"cell": {"a": 7.141, "b": 4.074, "c": 7.436, "beta": 108.26}, "sites": [["Na", "1a", 0, 0, 0], ["Na", "1e", 0.5, 0.5, 0], ["Pa", "1f", 0, 0.5, 0.5], ["U", "1g", 0.5, 0, 0.5], ["Se", "2m", 0.2458, 0, 0.7429], ["Se", "2n", 0.2485, 0.5, 0.2572]], "relaxed_in": "r²SCAN+rVV10", "starting_structure": "a calculated one from the Alexandria database"}, "values": {"band_gap_eV": 0.0}, "ground_state": {"method": "r²SCAN+rVV10", "program": "dft", "energy_above_hull_meV_per_atom": 13, "band_gap_eV": 0.0, "band_gap_with_spin_orbit_eV": 0.0, "magnetic_order": "antiferromagnetic"}, "notes_on_the_results": {"notes": ["HSE06's state is the lower of two that were found with the d or f orbitals filled differently, by 16 meV per atom."]}, "run_times": {"this_property": ["HSE06 single point with band energies, 4 runs (16 atoms, 40 k-points, bands at 7 k-points, spin-polarised): 19 to 52 min each on 32 vCPUs, summing to 2.4 h.", "PBEsol+U single point, 3 runs (16 atoms, 6 k-points, spin-polarised): 16 to 50 s each on 4 vCPUs, summing to 97 s.", "PBEsol+U search for the lowest filling of the orbitals (16 atoms, 6 k-points, spin-polarised, light settings): 5.1 min on 4 vCPUs (Intel Xeon).", "Together these used 77 vCPU-hours."]}}